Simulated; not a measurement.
{"formula": "LaGaF6", "space_group": "Fm-3m", "property": "large polarons", "method": {"name": "r²SCAN, by Fröhlich's model and Feynman's solution of it, from the band masses, the Born charges and the vibrations at Γ", "program": "dft", "known_error": "In our tests on six simple semiconductors and halides, the electrons' coupling lay within 20% of the value that follows from measurements in five (listed by Devreese, arXiv:cond-mat/0004497) and was half of it in CuCl (whose measured phonon we took from memory), and holes, edges of d or f bands and compounds of Pb, Bi or Po weren't tested."}, "notes": ["Masses are in electron masses, at the polar phonons' energy from each band edge, and α is the Fröhlich coupling. The model leaves out short-range forces, which can trap a carrier whatever its α.", "The remaining notes are on the crystal's structure and ground state.", "The gap of a halide in r²SCAN is typically 25 to 35% too narrow, by our tests."], "caution": "Some of these results are doubtful; see the notes after them.", "values": {"electron_frohlich_coupling": null, "electron_polaron_binding_meV": null, "electron_polaron_mass_m_e": null, "hole_frohlich_coupling": null, "hole_polaron_binding_meV": null, "hole_polaron_mass_m_e": null, "mean_longitudinal_polar_phonon_meV": null}, "structure": {"cell": {"a": 8.439}, "sites": [["La", "4a", 0, 0, 0], ["Ga", "4b", 0.5, 0.5, 0.5], ["F", "24e", 0.2761, 0, 0]], "relaxed_in": "r²SCAN", "starting_structure": "a calculated one from the Alexandria database"}, "ground_state": {"method": "r²SCAN", "program": "dft", "energy_above_hull_meV_per_atom": 82, "magnetic_order": "none"}, "notes_on_the_results": {"notes": ["A vibration at Γ is too near zero to tell whether the crystal would distort. It lies at 27i cm⁻¹, and its kinetic energy is 100% F.", "ε∞ is 1.98. What follows is for the undistorted crystal, and leaves out any vibration that stays imaginary with the long wave's own field. By the others, 1/ε∞ − 1/ε₀, as a mean over directions, is 0.344. The longitudinal polar modes that screen most lie between 27 and 74 meV. Of all this, only ε∞ counts as a value.", "Electrons, at Γ: the conductivity mass is 27, and α uses ⟨√m⟩² = 27. Summed over the polar modes, α is 31.02, and with a mean phonon of 48 meV the length √(ħ/2mω) is 1.7 Å. The polaron is bound by 5030 meV, and its mass is 480000. The polaron's binding and mass are unsure, since so strongly coupled a carrier may well trap itself and hop, which a large polaron's model doesn't describe. None of these numbers for the electrons counts as a value, since the crystal may distort.", "Holes, at Γ: the conductivity mass is 6.2, and α uses ⟨√m⟩² = 8.2, over 3 bands. Summed over the polar modes, α is 17.07, and with a mean phonon of 48 meV the length √(ħ/2mω) is 3.1 Å. The polaron is bound by 1620 meV, and its mass is 15000. With the band's anisotropy, the coupling is taken to add to the polaron's mass as α = 19.37 would in a round band. The bands' mixing, which is left out, would make the polaron heavier. By direction and band, the masses run from about 3.8 to 94 or more, so one mass stands for them only roughly. The polaron's binding and mass are unsure, since so strongly coupled a carrier may well trap itself and hop, which a large polaron's model doesn't describe. None of these numbers for the holes counts as a value, since the crystal may distort."]}, "run_times": {"this_property": ["r²SCAN DFPT Γ-point phonons, permittivity and Born charges with their ground state (8 atoms, 4×4×4 k-mesh, further k-points of its own for the field's response): 41 s on 4 vCPUs (Intel Xeon).", "r²SCAN single point with band energies (8 atoms, 4×4×4 k-mesh, bands at 49 k-points): 13 s on 4 vCPUs (Intel Xeon).", "Together these used 3.6 vCPU-minutes."]}}